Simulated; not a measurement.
{"formula": "SbF3", "space_group": "C2/m", "property": "relaxed structure and formation energy", "method": {"name": "r²SCAN+rVV10", "program": "our DFT code", "known_error": "On crystals of molecules or chains in our tests, it missed measured formation enthalpies by 0.07 eV per atom and volumes by 3% on average; but in 131 F-rich crystals, r²SCAN+rVV10, mostly without a U, made every volume smaller than the measured one, by 6% on average. Its competing phases and elements may have used any of our builds. Put on one zero, their energies agreed within 0.13 meV per atom in nine of ten, but about one magnetic run in fifty ended in another state."}, "notes": ["A learned potential took the relaxation's first steps, and DFT finished it. No distortion of lower symmetry was looked for, except any that an order of spins or orbitals brings, so the crystal may be unstable against one.", "The values with spin–orbit coupling rest on a further run, with no atom moved. All the others leave it out. In our tests on six compounds, our DFT code and VASP differed by 0.01 eV per atom on average in the coupling's effect on the formation energy.", "The hull is built from a list of measured and predicted phases of these elements, in the same method. Most of those were relaxed by a learned potential and then loosely by DFT, which in a few left the potential's cell as it was.", "A label such as F1 counts that element's sites, in the structure's order.", "The formation energy is relative to rhombohedral Sb and F₂ molecules.", "The gap of a halide in r²SCAN+rVV10 is typically 25 to 35% too narrow, by our tests."], "values": {"formation_energy_eV_per_atom": -2.472, "energy_above_hull_meV_per_atom": 38, "cohesive_energy_eV_per_atom": 3.84, "band_gap_eV": 4.51, "gap_is_direct": false, "least_direct_gap_eV": 5.12, "density_g_per_cm3": 4.79, "volume_Å3_per_atom": 15.5, "magnetic_order": "none", "formation_energy_with_spin_orbit_eV_per_atom": -2.461, "band_gap_with_spin_orbit_eV": 4.47, "least_direct_gap_with_spin_orbit_eV": 5.08, "dimensions_of_bonding": 1, "is_polar": false, "nearest_neighbours_Å": {"Sb–F": 1.94}, "neighbours": {"Sb": "6 F (3 at 1.94 to 2.02, 2 at 2.41 and 1 at 2.71 Å) [1 more F at 3.08 Å]", "F1": "2 Sb at 1.94 and 2.71 Å (118° apart)", "F2": "2 Sb at 2.02 and 2.41 Å (110° apart)"}, "shortest_distances_of_other_pairs_Å": {"Sb–Sb": 3.65}, "lowest_mixture_of_other_formulas": [{"formula": "Sb2F7", "space_group": "P2_1/m", "share_of_atoms": 0.964, "formation_energy_eV_per_atom": -2.521, "structure_is_from": "the Materials Project"}, {"formula": "Sb", "share_of_atoms": 0.036}], "energy_above_that_mixture_meV_per_atom": -41}, "measured": ["Measured on SbF3 (Ama2): cohesive energy 352 kcal/mol (298 K).", "Measured on SbF3 (Ama2): cohesive energy 3.66 eV per atom (heats of formation).", "Measured on SbF3 (orthorhombic, Ama2): density 4.379 g/cm³ (294 K).", "Measured on SbF3 (Ama2): formation enthalpy -915.9 kJ/mol (298 K).", "Measured on SbF3 (orthorhombic, Ama2): formation enthalpy -915.5 kJ/mol (298 K).", "Measured on SbF3 (Ama2): formation enthalpy -916 kJ/mol (298 K).", "Measured on SbF3 (Ama2): optical gap 4.3 eV (UV-vis-NIR absorption edge).", "Measured on SbF3 (Ama2): volume 16.76 Å³/atom (diffraction)."], "structure": {"cell": {"a": 8.146, "b": 7.089, "c": 4.296, "beta": 90.72}, "sites": [["Sb", "4i", 0.2393, 0, 0.4017], ["F", "4i", 0.0859, 0, 0.742], ["F", "8j", 0.137, 0.3162, 0.3221]], "relaxed_in": "r²SCAN+rVV10", "before_relaxation": {"source": "a calculated one from the Alexandria database", "space_group": "C2/m", "cell": {"a": 8.821, "b": 7.32, "c": 4.54, "beta": 93.54}, "sites": [["Sb", "4i", 0.2307, 0, 0.4233], ["F", "4i", 0.094, 0, 0.7452], ["F", "8j", 0.1405, 0.3193, 0.334]]}}, "notes_on_the_results": {"notes": ["Through its 6 F, Sb shares edges with 3 Sb.", "The strongest bonds, judged by their lengths, form chains, and the shortest contact between those is F–F at 2.49 Å.", "The crystal lies 38 meV per atom above another structure of this formula, a measured one (COD 1527327) in space group Ama2. That structure has a formation energy of −2.510 eV per atom and 15.5 Å³ per atom, and is listed with 8 atoms in its primitive cell. On its own mesh of k-points, that structure's gap is 5.1 eV in r²SCAN+rVV10.", "No moments survive from a start with parallel spins.", "The band gap is indirect, from the zone-boundary point k = (1, 0, −0.5) to the zone-boundary point k = (1, 0, 0). The least direct gap lies at a point near k = (0.87, 0, −0.07). Here k is in the reciprocal axes of the conventional cell."]}, "run_times": {"relaxation_and_ground_state": ["The learned potential PET-MAD, first guess at the structure, which DFT may not use (8 atoms): 11 s on 4 vCPUs (AMD EPYC).", "Our DFT code, r²SCAN+rVV10 single point, 2 runs (8 atoms): 3 s (48 k-points) and 10 s (64 k-points, spin-polarised) on 4 vCPUs (Intel Xeon).", "Our DFT code, r²SCAN+rVV10 relaxation (8 atoms, 64 k-points, 11 steps): 18 s on 4 vCPUs (Intel Xeon).", "Our DFT code, r²SCAN+rVV10 relaxation (8 atoms, 336 k-points, 2 steps): 9 s on 16 vCPUs (Intel Xeon).", "Our DFT code, r²SCAN+rVV10 single point with band energies (8 atoms, 90 k-points, bands at 150 k-points): 14 s on 16 vCPUs (Intel Xeon).", "Our DFT code, r²SCAN+rVV10 single point with band energies, 3 runs (8 atoms, 90 k-points): from 6 s (bands at 26 k-points) to 7 s (bands at 15 k-points) on 4 vCPUs (Intel Xeon), summing to 19 s.", "Our DFT code, r²SCAN+rVV10+SOC single point with band energies (8 atoms, 48 k-points, bands at 13 k-points): 5 s on 16 vCPUs (Intel Xeon).", "Together these used 12 vCPU-minutes."]}}